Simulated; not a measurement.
{"formula": "Gd4Mo4O11", "space_group": "Pbam", "property": "altermagnetism and spin splitting", "method": {"name": "r²SCAN+U (U = 2.7 eV on Mo)", "program": "dft", "known_error": "Its classing of a given order agreed with a second analysis for all 137 antiferromagnets in our tests, and r²SCAN overstated the largest splitting by 40% in the one metal that we set against photoemission (Yang et al., arXiv:2405.12575)."}, "notes": ["A mean splitting is over a k-mesh with points where symmetry allows no splitting, which in our tests made it typically 5% too low, and can hide most of a small one.", "The remaining notes are on the crystal's structure and ground state.", "The gap in r²SCAN+U may be too narrow, but a U on Mo or W can also open a gap in a crystal that is really a metal.", "r²SCAN+U can choose the wrong magnetic order, or give one to a crystal that really has none."], "caution": "The crystal's structure or ground state is in some doubt; see the notes after the results.", "values": {"is_altermagnet": true, "largest_spin_moment_within_a_sphere_μB": 6.86, "wave_type": "d", "mean_splitting_in_the_top_1_eV_of_filled_states_eV": 0.003, "mean_splitting_in_the_bottom_1_eV_of_empty_states_eV": 0.003, "largest_splitting_in_those_filled_states_eV": 0.024, "is_clearly_below_other_sorts_of_order": true, "best_other_order_less_best_altermagnet_meV_per_magnetic_atom": 0.7}, "structure": {"cell": {"a": 10.895, "b": 16.175, "c": 5.854}, "sites": [["Gd", "4g", 0.0821, 0.0975, 0], ["Gd", "4g", 0.179, 0.7755, 0], ["Gd", "4h", 0.1026, 0.2365, 0.5], ["Gd", "4h", 0.1134, 0.9209, 0.5], ["Mo", "4g", 0.0988, 0.4278, 0], ["Mo", "4h", 0.0938, 0.4335, 0.5], ["Mo", "8i", 0.1363, 0.5877, 0.2513], ["O", "4e", 0, 0, 0.2533], ["O", "4g", 0.0463, 0.6578, 0], ["O", "4g", 0.2334, 0.5203, 0], ["O", "4h", 0.0415, 0.6559, 0.5], ["O", "4h", 0.2339, 0.521, 0.5], ["O", "8i", 0.0343, 0.8267, 0.2514], ["O", "8i", 0.1928, 0.3609, 0.259], ["O", "8i", 0.2292, 0.174, 0.2383]], "relaxed_in": "r²SCAN+U (U = 2.7 eV on Mo)", "starting_structure": "a measured one from the Crystallography Open Database"}, "ground_state": {"method": "r²SCAN+U", "program": "dft", "energy_above_hull_meV_per_atom": 112, "magnetic_order": "antiferromagnetic"}, "notes_on_the_results": {"notes": ["In the calculated order, Mo spins are opposed in all of the Mo3–Mo3 pairs at 2.91 Å and in half of the Mo2–Mo3 pairs at 2.92 Å. In the calculated order, Gd spins are opposed in all of the Gd3–Gd4 pairs at 3.47 Å and in half of the Gd1–Gd2 pairs at 3.51 Å. An element's sites are numbered as they come in the structure. The real crystal's pattern can be another.", "It is an altermagnet, of d-wave type. No translation or inversion takes one spin's atoms to the other's, but a twofold rotation does. So the two spins' bands are split, with a sign that changes across two surfaces through Γ. Of the orders that were searched, the best that isn't an altermagnet lies 2.6 meV per Gd or Mo atom higher. That compares the best order of each sort on the structure and k-points of the search's rougher runs, and so leaves out what each gains by relaxing. An order that alternates from cell to cell is no altermagnet. For each of the 7 distinct ways to double the cell, the one that is most like this order was also run, with no atom moved from this order's own relaxed structure. The lowest of those, which alternates across the (100) planes, lies 0.7 meV per Gd or Mo atom higher. The energy that is given for the best other order counts the lowest of the doubled cells too.", "The splittings leave out spin–orbit coupling, and are between each band and the same band of the other spin at its k-point. The largest splitting found in the top 1 eV of the filled states is 0.024 eV, between −0.80 and −0.78 eV from the valence top, at a point near k = (0.22, 0, 0.2). Bands are paired in order of energy, which understates a splitting where they cross. Here k is in the reciprocal axes of the conventional cell.", "The remaining notes are on the crystal's structure and ground state.", "The lowest calculated mixture of competing phases rests on the fitted energy of Mo, with which that metal's compounds are usually off by 0.1 eV for each of its atoms, and seldom by over 0.3. Alloys and other metal-rich compounds of Mo are left out in r²SCAN+U, and one of them might lower the mixture.", "In its magnetic order, a distortion shifts atoms by up to 0.04 Å, which is averaged out in the structure that is given.", "A U works against bonds between atoms of Mo or W, and favours moments in their place: in our tests with r²SCAN, it removed the pairs of MoO₂'s measured structure, and took the real La₂Mo₂O₇ from 9 to 67 meV per atom above the hull. Here such atoms have moments and lie near enough to bond, so those moments, the structure and any gap may be false, and the crystal may seem more stable than it is."]}, "run_times": {"this_property": ["r²SCAN+U single point, 7 runs (spin-polarised): from 6.0 min (76 atoms, 48 k-points) to 21 min (152 atoms, 24 k-points) on 16 vCPUs (AMD EPYC), summing to 1.9 h.", "r²SCAN+U single point (152 atoms, 24 k-points, spin-polarised): 13 min on 32 vCPUs (AMD EPYC).", "Together these used 36 vCPU-hours."]}}